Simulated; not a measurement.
{"formula": "La2Cu3AuAl4", "space_group": "P-4m2", "property": "Bader charges", "method": {"name": "r²SCAN, with Bader's analysis of the density", "program": "our DFT code", "known_error": "In our tests on over 100 crystals, our DFT code's and VASP's mean charges of an element differed by 0.01 e in the median, and by about 0.3 e at most, in perchlorates, where our DFT code's match a calculation with all the electrons."}, "notes": ["Sites are numbered by element in the order of the structure's list, and are given only where an element's atoms differ by 0.05 e or more.", "A Bader charge is not an oxidation state: in a salt it's usually smaller, and in an alloy it also counts how the atoms share the space.", "Our own script averages the atoms' charges, and gives any maximum of the density on a bond between two like atoms of a non-metal or metalloid to those atoms.", "Electrons between the atoms, as in an electride, count as an atom's unless the density has a maximum there.", "The values leave out spin–orbit coupling."], "structure": {"cell": {"a": 4.317, "c": 10.308}, "sites": [["La", "2g", 0, 0.5, 0.2518], ["Cu", "1a", 0, 0, 0], ["Cu", "2g", 0, 0.5, 0.6262], ["Au", "1b", 0.5, 0.5, 0], ["Al", "1c", 0.5, 0.5, 0.5], ["Al", "1d", 0, 0, 0.5], ["Al", "2g", 0, 0.5, 0.8674]], "relaxed_in": "r²SCAN", "starting_structure": "a calculated one from the Alexandria database"}, "values": {"mean_charges_e": {"La": 1.49, "Cu": -1.65, "Au": -2.16, "Al": 1.03}, "charges_of_unlike_sites_e": {"Cu1": -0.92, "Cu2": -2.01, "Al1": 0.91, "Al2": 0.92, "Al3": 1.14}, "mean_basin_volumes_Å3": {"La": 22.2, "Cu": 23.1, "Au": 29.3, "Al": 12.3}}, "ground_state": {"method": "r²SCAN", "program": "our DFT code", "energy_above_hull_meV_per_atom": 48, "magnetic_order": "none"}, "run_times": {"this_property": ["Our DFT code, r²SCAN single point with Bader charges (10 atoms, 486 k-points): 46 s on 4 vCPUs (AMD EPYC)."]}}